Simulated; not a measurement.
{"formula": "PtIrO4", "space_group": "I4_1md", "property": "Bader charges", "method": {"name": "r²SCAN, with Bader's analysis of the density", "program": "our DFT code", "known_error": "In our tests on over 100 crystals, our DFT code's and VASP's mean charges of an element differed by 0.01 e in the median, and by about 0.3 e at most, in perchlorates, where our DFT code's match a calculation with all the electrons."}, "notes": ["A Bader charge is not an oxidation state: in a salt it's usually smaller, and in an alloy it also counts how the atoms share the space.", "Our own script averages the atoms' charges, and gives any maximum of the density on a bond between two like atoms of a non-metal or metalloid to those atoms.", "The values leave out spin–orbit coupling.", "The remaining notes are on the crystal's structure and ground state.", "r²SCAN can choose the wrong magnetic order, or give one to a crystal that really has none."], "caution": "The crystal's structure or ground state is in some doubt; see the notes after the results.", "values": {"mean_charges_e": {"Pt": 1.73, "Ir": 1.88, "O": -0.9}, "mean_basin_volumes_Å3": {"Pt": 12.3, "Ir": 12.0, "O": 10.1}}, "structure": {"cell": {"a": 6.391, "c": 6.325}, "sites": [["Pt", "4a", 0, 0, 0], ["Ir", "4a", 0, 0, 0.4964], ["O", "8b", 0, 0.3052, 0.4996], ["O", "8b", 0, 0.3102, 0.9977]], "relaxed_in": "r²SCAN", "starting_structure": "a calculated one from the Alexandria database"}, "ground_state": {"method": "r²SCAN", "program": "our DFT code", "energy_above_hull_meV_per_atom": 23, "magnetic_order": "antiferromagnetic"}, "notes_on_the_results": {"notes": ["The remaining notes are on the crystal's structure and ground state.", "In r²SCAN, a gap as narrow as this crystal's is often half the real one, or less.", "The moments vanish in a run with spin–orbit coupling, so the magnetic order that is given may exist only without it."]}, "run_times": {"this_property": ["Our DFT code, r²SCAN single point with Bader charges (24 atoms, 384 k-points, spin-polarised): 5.3 min on 16 vCPUs (Intel Xeon)."]}}